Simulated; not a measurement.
{"formula": "YPdCuSn", "space_group": "F-43m", "property": "Mössbauer parameters", "of": {"nucleus": "119Sn"}, "method": {"name": "r²SCAN", "program": "dft", "known_error": "In our tests its isomer shifts missed 27 measured ones by 0.12 mm/s on average, and its splittings were typically a quarter off, and too large for tin(II)."}, "notes": ["The parameters are for atoms at rest. Velocities are for the γ ray of 23.87 keV.", "The isomer shift is against CaSnO₃ or SnO₂, from the density at the nucleus by a straight line that is fitted to the measured shifts of 27 sites. How well it ranks similar crystals hasn't been tested.", "The values leave out spin–orbit coupling."], "values": {"sites": {"Sn": {"isomer_shift_mm_per_s": 1.52, "quadrupole_splitting_mm_per_s": 0}}}, "structure": {"cell": {"a": 6.683}, "sites": [["Y", "4a", 0, 0, 0], ["Pd", "4c", 0.25, 0.25, 0.25], ["Cu", "4d", 0.75, 0.75, 0.75], ["Sn", "4b", 0.5, 0.5, 0.5]], "relaxed_in": "r²SCAN", "starting_structure": "a calculated one from the Open Quantum Materials Database"}, "ground_state": {"method": "r²SCAN", "program": "dft", "energy_above_hull_meV_per_atom": 105, "magnetic_order": "none"}, "notes_on_the_results": {"notes": ["By Löwdin's projections, Sn's valence shell holds 1.34 s and 3.20 p electrons. These counts move charge from anions to cations, so they compare only between sites with like neighbours, and to about 0.03 electron. In a few test crystals an s electron was worth about +3.6 mm/s of shift, and a p electron −0.4."]}, "run_times": {"this_property": ["r²SCAN single point with electric field gradients, 2 runs (4 atoms): 15 s (17×17×17 k-mesh) and 36 s (24×24×24 k-mesh) on 4 vCPUs (AMD EPYC).", "r²SCAN single point (4 atoms, 14×14×14 k-mesh): 12 s on 4 vCPUs (AMD EPYC).", "Together these used 4.2 vCPU-minutes."]}}